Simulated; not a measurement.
{"formula": "RbTlCl2F2", "space_group": "Cmcm", "property": "relaxed structure and formation energy", "method": {"name": "r²SCAN+rVV10", "program": "our DFT code"}, "notes": ["A learned potential took the relaxation's first steps, and DFT finished it. No distortion of lower symmetry was looked for, except any that an order of spins or orbitals brings, so the crystal may be unstable against one.", "The values with spin–orbit coupling rest on a further run, with no atom moved. All the others leave it out. In our tests on six compounds, our DFT code and VASP differed by 0.01 eV per atom on average in the coupling's effect on the formation energy.", "The hull is built from a list of measured and predicted phases of these elements, in the same method. Most of those were relaxed by a learned potential and then loosely by DFT, which in a few left the potential's cell as it was.", "Without spin–orbit coupling, which lowers free atoms of Tl, Pb, Bi and Po, the cohesive energy is too high.", "A label such as F1 counts that element's sites, in the structure's order.", "The formation energy is relative to bcc Rb, hcp Tl, Cl₂ molecules and F₂ molecules.", "Our list of phases has no other structure of this formula, so none was compared.", "The gap of a halide in r²SCAN+rVV10 is typically 25 to 35% too narrow, by our tests."], "values": {"formation_energy_eV_per_atom": -1.942, "energy_above_hull_meV_per_atom": 9, "cohesive_energy_eV_per_atom": 3.21, "band_gap_eV": 2.62, "gap_is_direct": false, "least_direct_gap_eV": 2.75, "density_g_per_cm3": 4.38, "volume_Å3_per_atom": 25.2, "magnetic_order": "none", "formation_energy_with_spin_orbit_eV_per_atom": -1.924, "band_gap_with_spin_orbit_eV": 2.62, "least_direct_gap_with_spin_orbit_eV": 2.76, "dimensions_of_bonding": 3, "is_polar": false, "nearest_neighbours_Å": {"Tl–F": 2.25, "Tl–Cl": 2.43, "Rb–F": 2.9}, "neighbours": {"Rb": "4 F (2 at 2.90 and 2 at 3.23 Å) and 6 Cl (4 at 3.38 and 2 at 3.40 Å)", "Tl": "4 F (2 at 2.25 and 2 at 2.27 Å) and 2 Cl at 2.43 Å", "Cl": "1 Tl at 2.43 Å and 3 Rb (2 at 3.38 and 1 at 3.40 Å)", "F1": "2 Tl at 2.25 Å (180° apart) and 2 Rb at 3.23 Å", "F2": "2 Tl at 2.27 Å (153° apart) and 2 Rb at 2.90 Å"}, "shortest_distances_of_other_pairs_Å": {"Rb–Tl": 3.94}, "lowest_mixture_of_other_formulas": [{"formula": "Rb3Tl2Cl9", "space_group": "R-3c", "share_of_atoms": 0.518, "formation_energy_eV_per_atom": -1.59, "structure_is_by_analogy": true}, {"formula": "RbTl3F10", "space_group": "P6_3mc", "share_of_atoms": 0.363, "formation_energy_eV_per_atom": -2.25, "structure_is_by_analogy": true}, {"formula": "Rb2TlF5", "space_group": "Pnma", "share_of_atoms": 0.118, "formation_energy_eV_per_atom": -2.619, "structure_is_from": "Alexandria"}], "energy_above_that_mixture_meV_per_atom": 9}, "structure": {"cell": {"a": 4.508, "b": 15.18, "c": 8.838}, "sites": [["Rb", "4c", 0, 0.3448, 0.25], ["Tl", "4a", 0, 0, 0], ["Cl", "8f", 0, 0.1587, 0.035], ["F", "4b", 0, 0.5, 0], ["F", "4c", 0, 0.9651, 0.25]], "relaxed_in": "r²SCAN+rVV10", "before_relaxation": {"source": "a calculated one, made by putting other elements into a structure from the Materials Project or the Crystallography Open Database and relaxing it with the learned potential PET-OMat", "space_group": "Cmcm", "cell": {"a": 4.632, "b": 15.693, "c": 9.075}, "sites": [["Rb", "4c", 0, 0.3473, 0.25], ["Tl", "4a", 0, 0, 0], ["Cl", "8f", 0, 0.155, 0.0311], ["F", "4b", 0, 0.5, 0], ["F", "4c", 0, 0.9665, 0.25]]}}, "notes_on_the_results": {"notes": ["Through its 2 Cl and 4 F, Tl shares corners with 4 Tl (Tl–F–Tl 153 to 180°). That count leaves out Rb.", "The relaxed crystal is itself among the listed phases, one from our own calculations.", "No moments survive from a start with parallel spins.", "The band gap is indirect, from the zone-boundary point k = (0.5, 0.5, 0) to Γ. The least direct gap lies at Γ. Here k is in the reciprocal axes of the conventional cell."], "on_the_method": {"known_error": "On compounds with a large volume per atom in our tests, it missed measured formation enthalpies by 0.06 eV per atom and volumes by 1.7% on average. Its competing phases and elements may have used any of our builds. Put on one zero, their energies agreed within 0.13 meV per atom in nine of ten, but about one magnetic run in fifty ended in another state."}}, "run_times": {"relaxation_and_ground_state": ["Our DFT code, r²SCAN+rVV10 single point, 3 runs (12 atoms): from 11 s (24 k-points) to 36 s (144 k-points) on 4 vCPUs (Intel Xeon), summing to 80 s.", "Our DFT code, r²SCAN+rVV10 relaxation (12 atoms, 45 k-points, 5 steps): 13 s on 16 vCPUs (Intel Xeon).", "Our DFT code, r²SCAN+rVV10 single point with band energies (12 atoms, 45 k-points, bands at 62 k-points): 11 s on 16 vCPUs (Intel Xeon).", "Our DFT code, r²SCAN+rVV10 single point with band energies (12 atoms, 45 k-points, bands at 19 k-points): 26 s on 4 vCPUs (Intel Xeon).", "Our DFT code, r²SCAN+rVV10+SOC single point with band energies (12 atoms, 24 k-points, bands at 12 k-points): 11 s on 16 vCPUs (Intel Xeon).", "Together these used 16 vCPU-minutes."]}}